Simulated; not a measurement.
{"formula": "Nb12InAl3", "space_group": "Pmmm", "property": "relaxed structure and formation energy", "method": {"name": "r²SCAN", "program": "dft", "known_error": "On alloys and other crystals with few anions or none in our tests, it missed measured formation enthalpies by 0.05 eV per atom and volumes by 1.5% on average. Its competing phases and elements may have used any of our builds. Put on one zero, their energies agreed within 0.13 meV per atom in nine of ten, but about one magnetic run in fifty ended in another state."}, "notes": ["A learned potential took the relaxation's first steps, and DFT finished it. No distortion of lower symmetry was looked for, except any that an order of spins or orbitals brings, so the crystal may be unstable against one.", "The hull is built from a list of measured and predicted phases of these elements, in the same method. Most of those were relaxed by a learned potential and then loosely by DFT, which in a few left the potential's cell as it was.", "In our tests the cohesive energies of 22 transition metals missed by 0.4 eV per atom on average, and a compound carries its elements' errors in proportion.", "The states at the Fermi level are averaged over about 0.1 eV.", "A label such as Nb1 counts that element's sites, in the structure's order.", "The formation energy is relative to bcc Nb, tetragonal In and fcc Al.", "Our list of phases has no other structure of this formula, so none was compared.", "The relaxed crystal is itself among the listed phases, one from the Materials Project."], "structure": {"cell": {"a": 5.202, "b": 5.243, "c": 10.408}, "sites": [["Nb", "2i", 0.239, 0, 0], ["Nb", "2j", 0.2588, 0, 0.5], ["Nb", "2r", 0, 0.5, 0.1321], ["Nb", "2r", 0, 0.5, 0.3739], ["Nb", "4v", 0.5, 0.2451, 0.2575], ["In", "1f", 0.5, 0.5, 0], ["Al", "1h", 0.5, 0.5, 0.5], ["Al", "2q", 0, 0, 0.2499]], "relaxed_in": "r²SCAN", "before_relaxation": {"source": "a calculated one from the Materials Project", "space_group": "Pmmm", "cell": {"a": 5.248, "b": 5.262, "c": 10.431}, "sites": [["Nb", "2i", 0.2385, 0, 0], ["Nb", "2j", 0.2586, 0, 0.5], ["Nb", "2r", 0, 0.5, 0.1309], ["Nb", "2r", 0, 0.5, 0.3749], ["Nb", "4v", 0.5, 0.2437, 0.257], ["In", "1f", 0.5, 0.5, 0], ["Al", "1h", 0.5, 0.5, 0.5], ["Al", "2q", 0, 0, 0.2497]]}}, "values": {"formation_energy_eV_per_atom": -0.184, "energy_above_hull_meV_per_atom": 34, "cohesive_energy_eV_per_atom": 5.83, "band_gap_eV": 0.0, "states_at_fermi_level_per_eV_per_atom": 1.31, "unenhanced_sommerfeld_coefficient_mJ_per_K2_per_mol_of_atoms": 3.1, "density_g_per_cm3": 7.67, "volume_Å3_per_atom": 17.74, "magnetic_order": "none", "dimensions_of_bonding": 3, "is_polar": false, "nearest_neighbours_Å": {"Nb–Nb": 2.49, "Nb–Al": 2.86, "Nb–In": 2.94}, "neighbours": {"Nb1 and Nb3": "10 Nb (2 at 2.49 to 2.75 and 8 at 3.20 to 3.27 Å), 2 Al at 2.88 to 2.89 Å and 2 In at 2.94 to 2.95 Å", "Nb2 and Nb4": "10 Nb (2 at 2.51 to 2.69 and 8 at 3.10 to 3.23 Å) and 4 Al at 2.91 to 2.93 Å", "Nb5": "10 Nb (2 at 2.57 to 2.67 and 8 at 3.10 to 3.27 Å), 3 Al (1 at 2.86 and 2 at 2.90 Å) and 1 In at 2.99 Å", "In": "12 Nb (4 at 2.94, 4 at 2.95 and 4 at 2.99 Å) [icosahedron]", "Al1 and Al2": "12 Nb at 2.86 to 2.93 Å [icosahedron]"}, "lowest_mixture_of_other_formulas": [{"formula": "Nb2Al", "space_group": "P4_2/mnm", "share_of_atoms": 0.562, "formation_energy_eV_per_atom": -0.349, "structure_is_from": "the Materials Project"}, {"formula": "Nb3In", "space_group": "P4/mmm", "share_of_atoms": 0.25, "formation_energy_eV_per_atom": -0.085, "structure_is_from": "Alexandria"}, {"formula": "Nb", "share_of_atoms": 0.188}], "energy_above_that_mixture_meV_per_atom": 34}, "notes_on_the_results": {"notes": ["No lower state came from starting with parallel or opposed spins."]}, "run_times": {"relaxation_and_ground_state": ["The learned potential PET-MAD, first guess at the structure, which DFT may not use (16 atoms): 13 s on 4 vCPUs (AMD EPYC).", "r²SCAN single point, 2 runs (16 atoms): 21 s (144 k-points, light settings) and 44 s (36 k-points, spin-polarised) on 4 vCPUs (Intel Xeon).", "r²SCAN single point, 13 runs (16 atoms): from 6 s to 28 s (both of those: 144 k-points, spin-polarised, light settings) on 16 vCPUs, summing to 2.9 min.", "r²SCAN relaxation (16 atoms, 144 k-points, 6 steps): 18 s on 16 vCPUs (Intel Xeon).", "r²SCAN single point with band energies (16 atoms, 180 k-points, bands at 170 k-points): 15 s on 16 vCPUs (Intel Xeon).", "Together these used 60 vCPU-minutes."]}}